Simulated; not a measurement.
{"material": "amorphous SiO₂/largely crystalline HfO₂ with an oxide layer of 50% Sc and 50% Te", "family": "dipole layers between amorphous silica and largely crystalline hafnia", "design": {"dopant": "Sc", "codopant": "Te", "share": 50}, "added_cations_1e14_per_cm2": {"Sc": 3.63, "Te": 3.63}, "method": "Learned potentials made this structure. NEP89 quenched the two films, and PET-MAD relaxed them, and then, with every mass set to 25 u, melted the middle of the stack at 5000 K, held it at 3200 K for 4.5 ps, cooled it to 1400 K in 9 ps and then to 100 K, and relaxed it. r²SCAN at 500 eV (PAW, Γ point, dipole correction) then relaxed it for up to 12 steps, towards 0.12 eV/Å. Atoms tagged 0 stayed where the potentials put them, and those tagged 2 moved as one body. The undoped stacks' and crystalline oxides' values were calculated beforehand in the DFT code, with the same PAW files. A threshold shift is the vacuum step of a blank, which is the same stack with a layer of HfO₂, less this stack's.", "check_against_measurements": "This method missed its check: for six elements, differences between mean shifts were 0.32 V off, where 0.25 was allowed and predicting no change gives 0.44. That supports a large change's direction, and not its size. The other quantities are unchecked. Measured with Sc alone, in other stacks: −0.05 V for a whole film of its oxide, with fixed charge taken out (Adachi et al., ECS Transactions 11(4), 157, 2007). No measured shift was compared for Te.", "limits": "There is no silicon channel, gate metal or fixed charge, and the layer was put at the interface by hand. The potentials have no explicit long-range electrostatics. PET-MAD's energies favour large dipoles more than r²SCAN's do, so it probably exaggerates differences between layers. The slab's free faces can set its gap. The melt's height is fixed by an assumed volume for each oxide, which the added thickness mostly repeats.", "note": "This is one small glass. Its step scatters from glass to glass by 0.6 to 1.2 V, depending on the layer, so only the mean of many is a prediction. A state's shares are as the DFT code divides it among the atoms, and another division would give other shares.", "zero_of_the_shifts": "The blank only adds HfO₂ to HfO₂, which should shift nothing, yet its vacuum step lies 0.26 ± 0.05 V from that of the stack with no layer, for an unknown cause. So the zero of these shifts is unsure by about that much, and those from the blank were mostly more negative than the measured ones.", "threshold_shift_of_all_cells_V": {"mean": -0.511, "standard_error": 0.065, "cells": 126, "mean_from_the_stack_with_no_layer": -0.248}, "r2SCAN": {"vacuum_step_hafnia_less_silica_eV": -0.174, "slab_gap_eV": 4.035, "highest_filled_state_shares": {"O": 0.95, "Si": 0.0, "Hf": 0.04, "Sc": 0.0, "Te": 0.0}, "lowest_empty_state_shares": {"O": 0.46, "Si": 0.04, "Hf": 0.02, "Sc": 0.11, "Te": 0.37}, "threshold_shift_V": -1.327, "largest_force_left_eV_per_angstrom": 0.081, "dopants": {"Sc": {"effective_coordination_number": 4.42, "oxygen_bond_angstrom": 2.045, "share_of_its_oxygens_on_Si": 0.31, "share_of_its_oxygens_on_Hf": 0.44}, "Te": {"effective_coordination_number": 3.17, "oxygen_bond_angstrom": 1.914, "share_of_its_oxygens_on_Si": 0.31, "share_of_its_oxygens_on_Hf": 0.38}}, "Si_O_Si_bridges": 44, "oxygens_on_one_Si": 8, "O_O_bonds": 0}, "structure_from_the_learned_potentials": {"cell_angstrom": [10.5, 10.5, 29.0], "elements": "O Si O O O O Si O O O Si O O O Si O O Si O Si O Si O O O Si O Si Si O Si Si O O O O Si O O O O O Si O O O O O Si Si Si Si O O O O O O O O Si O O Si Si Si O O Si O Si O O Hf O Hf Hf Hf Hf O Hf O Hf Hf O O Hf O Hf O Hf O Hf O O Hf O O O Hf O Hf O O O O O O O O O O Hf O O O O O O O O O O O Hf Hf Hf O Hf O O Hf O O O O Hf O Hf O Hf O O O O Sc Te Sc O O O O O Te O O O Te Te Sc Sc O O O O O", "tags": "0101000010011010010001010111010000100011110111101101010110111110100100111122112212211212121122221111122122211221212221111222122111121211122221211111111111111111111111", "positions_angstrom": [[2.121, 7.28, 5.046], [5.94, 8.788, 9.704], [10.264, 1.556, 7.781], [5.725, 1.975, 13.9], [2.691, 8.242, 7.535], [8.355, 8.876, 6.601], [4.831, 10.38, 5.93], [0.05, 10.174, 5.82], [4.623, 10.317, 12.684], [6.27, 8.581, 8.168], [0.687, 0.964, 6.557], [3.238, 8.196, 11.698], [9.767, 3.531, 9.543], [10.127, 7.461, 5.417], [2.43, 6.932, 11.024], [0.096, 8.623, 7.833], [5.405, 4.219, 6.196], [5.109, 5.888, 9.98], [1.073, 3.748, 7.386], [0.381, 2.865, 8.54], [3.674, 9.359, 5.351], [8.845, 0.434, 12.6], [3.021, 3.514, 5.523], [5.608, 7.359, 10.336], [0.8, 4.905, 5.062], [2.408, 1.585, 10.747], [4.686, 9.679, 10.144], [5.892, 0.393, 13.574], [0.868, 6.426, 5.63], [3.57, 5.814, 10.527], [1.425, 3.586, 5.81], [3.498, 0.993, 8.152], [4.831, 1.484, 5.456], [4.603, 10.494, 7.522], [7.322, 9.25, 10.379], [6.742, 6.724, 6.439], [9.913, 8.779, 6.371], [4.023, 2.496, 7.754], [3.612, 1.295, 9.724], [0.38, 3.82, 12.013], [8.442, 6.893, 10.959], [7.213, 0.443, 12.568], [6.857, 8.356, 6.682], [2.639, 2.601, 11.985], [1.45, 6.477, 12.202], [8.34, 4.08, 11.603], [6.253, 5.059, 10.822], [1.055, 6.288, 7.248], [1.603, 3.383, 12.976], [7.66, 5.566, 11.494], [1.317, 7.613, 8.138], [7.908, 7.099, 13.987], [0.813, 2.128, 5.408], [7.177, 7.238, 15.365], [2.126, 0.716, 7.3], [1.027, 2.47, 14.204], [9.365, 1.685, 11.64], [6.137, 9.443, 5.686], [9.373, 9.526, 11.831], [1.556, 7.344, 9.704], [3.746, 9.718, 11.484], [9.326, 0.441, 14.112], [1.308, 2.218, 9.743], [5.452, 5.758, 6.809], [8.175, 8.475, 11.488], [3.242, 7.932, 6.018], [4.287, 6.706, 6.202], [7.446, 8.249, 12.92], [4.372, 2.923, 6.211], [5.309, 5.519, 8.416], [9.652, 3.206, 11.159], [7.438, 5.758, 13.109], [4.261, 9.693, 20.367], [7.86, 5.709, 18.618], [2.557, 3.363, 21.933], [4.308, 4.778, 22.419], [4.118, 6.268, 17.751], [9.511, 2.894, 19.872], [4.307, 10.025, 22.432], [6.062, 5.89, 22.138], [6.053, 8.264, 19.787], [9.556, 3.36, 21.937], [0.807, 4.775, 22.419], [2.444, 8.307, 19.848], [2.744, 4.73, 18.395], [2.557, 0.638, 22.136], [9.657, 8.353, 19.584], [4.306, 8.651, 23.904], [0.941, 0.575, 18.636], [7.803, 3.402, 23.891], [4.223, 0.526, 18.87], [7.665, 2.017, 20.035], [9.558, 2.109, 23.521], [2.556, 8.612, 21.949], [4.304, 3.406, 23.89], [0.808, 10.023, 22.432], [1.869, 7.077, 14.897], [2.316, 4.523, 13.884], [0.898, 2.052, 20.037], [0.718, 5.499, 18.465], [4.888, 4.586, 13.331], [7.809, 4.775, 22.422], [0.807, 6.21, 23.95], [7.198, 4.061, 15.202], [4.308, 0.966, 23.949], [6.054, 3.365, 21.935], [6.055, 8.613, 21.949], [0.859, 4.518, 20.233], [7.624, 4.583, 20.293], [0.808, 0.965, 23.951], [0.81, 3.404, 23.889], [7.834, 9.718, 20.066], [2.558, 7.356, 23.528], [6.397, 4.195, 17.966], [7.813, 6.209, 23.952], [9.557, 0.632, 22.141], [6.059, 0.638, 22.138], [10.471, 9.361, 17.955], [9.433, 4.296, 18.468], [4.026, 5.18, 15.944], [0.776, 7.165, 20.002], [9.559, 5.888, 22.134], [9.555, 8.609, 21.947], [4.307, 6.211, 23.948], [5.979, 3.187, 19.869], [7.806, 10.023, 22.434], [6.058, 2.113, 23.519], [0.749, 1.249, 16.574], [2.676, 3.292, 19.836], [9.512, 1.212, 18.605], [4.276, 1.953, 20.278], [2.558, 2.114, 23.518], [4.182, 7.263, 19.631], [2.556, 5.89, 22.134], [8.002, 9.713, 16.938], [2.709, 1.821, 18.266], [7.567, 0.545, 18.445], [7.808, 0.964, 23.954], [9.559, 7.356, 23.528], [0.808, 8.651, 23.904], [6.059, 7.358, 23.53], [2.127, 7.078, 17.898], [7.803, 8.65, 23.906], [4.412, 4.482, 20.314], [0.856, 9.764, 20.301], [2.165, 8.477, 16.536], [0.723, 7.978, 13.679], [6.233, 8.711, 16.344], [0.786, 4.181, 16.654], [7.84, 7.236, 19.963], [5.789, 1.685, 18.32], [4.151, 7.916, 16.505], [5.782, 9.65, 18.293], [1.793, 2.775, 16.003], [7.8, 1.894, 16.747], [9.555, 6.785, 18.148], [5.925, 10.028, 14.922], [6.28, 2.922, 16.403], [3.73, 5.795, 14.184], [6.557, 3.685, 13.402], [9.657, 10.437, 16.0], [9.566, 7.048, 14.049], [6.156, 6.89, 18.081], [0.598, 9.146, 15.309], [2.329, 0.071, 11.373], [2.649, 9.714, 18.257]]}, "structure_after_r2SCAN": {"cell_angstrom": [10.5, 10.5, 29.0], "elements": "O Si O O O O Si O O O Si O O O Si O O Si O Si O Si O O O Si O Si Si O Si Si O O O O Si O O O O O Si O O O O O Si Si Si Si O O O O O O O O Si O O Si Si Si O O Si O Si O O Hf O Hf Hf Hf Hf O Hf O Hf Hf O O Hf O Hf O Hf O Hf O O Hf O O O Hf O Hf O O O O O O O O O O Hf O O O O O O O O O O O Hf Hf Hf O Hf O O Hf O O O O Hf O Hf O Hf O O O O Sc Te Sc O O O O O Te O O O Te Te Sc Sc O O O O O", "tags": "0101000010011010010001010111010000100011110111101101010110111110100100111122112212211212121122221111122122211221212221111222122111121211122221211111111111111111111111", "positions_angstrom": [[2.121, 7.28, 5.046], [5.86, 8.697, 9.697], [10.264, 1.556, 7.781], [5.594, 1.806, 13.851], [2.691, 8.242, 7.535], [8.355, 8.876, 6.601], [4.831, 10.38, 5.93], [0.05, 10.174, 5.82], [4.582, 10.192, 12.553], [6.27, 8.581, 8.168], [0.687, 0.964, 6.557], [3.142, 8.081, 11.695], [9.756, 3.487, 9.541], [10.127, 7.461, 5.417], [2.365, 6.813, 11.0], [0.096, 8.623, 7.833], [5.405, 4.219, 6.196], [5.058, 5.805, 9.981], [1.073, 3.748, 7.386], [0.381, 2.865, 8.54], [3.674, 9.359, 5.351], [8.804, 0.305, 12.549], [3.021, 3.514, 5.523], [5.574, 7.265, 10.351], [0.8, 4.905, 5.062], [2.393, 1.513, 10.713], [4.523, 9.511, 10.028], [5.816, 0.238, 13.51], [0.868, 6.426, 5.63], [3.509, 5.724, 10.463], [1.425, 3.586, 5.81], [3.498, 0.993, 8.152], [4.831, 1.484, 5.456], [4.603, 10.494, 7.522], [7.195, 9.179, 10.437], [6.742, 6.724, 6.439], [9.913, 8.779, 6.371], [4.023, 2.496, 7.754], [3.642, 1.268, 9.728], [0.318, 3.676, 12.014], [8.35, 6.783, 10.916], [7.172, 0.334, 12.558], [6.857, 8.356, 6.682], [2.6, 2.478, 11.983], [1.404, 6.273, 12.142], [8.281, 3.961, 11.544], [6.184, 4.931, 10.784], [1.055, 6.288, 7.248], [1.543, 3.233, 12.97], [7.588, 5.44, 11.453], [1.317, 7.613, 8.138], [7.852, 6.897, 13.963], [0.813, 2.128, 5.408], [7.095, 7.007, 15.327], [2.126, 0.716, 7.3], [0.969, 2.267, 14.149], [9.307, 1.558, 11.576], [6.137, 9.443, 5.686], [9.308, 9.404, 11.758], [1.518, 7.311, 9.693], [3.645, 9.59, 11.409], [9.311, 0.282, 14.045], [1.34, 2.2, 9.698], [5.452, 5.758, 6.809], [8.098, 8.356, 11.479], [3.242, 7.932, 6.018], [4.287, 6.706, 6.202], [7.439, 8.104, 12.937], [4.372, 2.923, 6.211], [5.309, 5.519, 8.416], [9.601, 3.091, 11.142], [7.337, 5.604, 13.056], [4.159, 9.435, 20.248], [7.748, 5.48, 18.514], [2.444, 3.094, 21.814], [4.194, 4.508, 22.3], [4.01, 6.029, 17.67], [9.395, 2.657, 19.75], [4.194, 9.755, 22.313], [5.948, 5.62, 22.019], [5.942, 8.023, 19.678], [9.442, 3.09, 21.818], [0.694, 4.505, 22.3], [2.324, 8.044, 19.746], [2.625, 4.479, 18.273], [2.443, 0.368, 22.017], [9.538, 8.095, 19.49], [4.192, 8.381, 23.785], [0.818, 0.33, 18.551], [7.69, 3.132, 23.772], [4.11, 0.282, 18.773], [7.553, 1.763, 19.907], [9.444, 1.839, 23.401], [2.443, 8.342, 21.83], [4.19, 3.136, 23.77], [0.695, 9.754, 22.313], [1.789, 6.86, 14.821], [2.25, 4.364, 13.877], [0.768, 1.793, 19.942], [0.598, 5.249, 18.35], [4.786, 4.429, 13.192], [7.696, 4.506, 22.303], [0.693, 5.94, 23.83], [7.038, 3.867, 15.101], [4.194, 0.697, 23.83], [5.941, 3.096, 21.816], [5.941, 8.343, 21.83], [0.736, 4.252, 20.102], [7.515, 4.322, 20.171], [0.694, 0.696, 23.831], [0.696, 3.134, 23.77], [7.723, 9.468, 19.935], [2.444, 7.087, 23.409], [6.277, 3.969, 17.852], [7.699, 5.94, 23.833], [9.444, 0.363, 22.022], [5.946, 0.368, 22.019], [10.337, 9.126, 17.858], [9.314, 4.062, 18.349], [4.007, 4.974, 15.846], [0.665, 6.901, 19.895], [9.445, 5.618, 22.015], [9.442, 8.339, 21.828], [4.194, 5.941, 23.829], [5.864, 2.938, 19.759], [7.692, 9.753, 22.315], [5.944, 1.844, 23.4], [0.686, 0.984, 16.472], [2.556, 3.04, 19.723], [9.398, 0.997, 18.442], [4.159, 1.697, 20.177], [2.445, 1.844, 23.399], [4.067, 7.016, 19.53], [2.442, 5.62, 22.014], [7.882, 9.493, 16.813], [2.588, 1.576, 18.174], [7.447, 0.322, 18.33], [7.694, 0.694, 23.835], [9.445, 7.086, 23.409], [0.694, 8.381, 23.785], [5.946, 7.089, 23.41], [2.017, 6.831, 17.801], [7.689, 8.38, 23.786], [4.301, 4.229, 20.177], [0.742, 9.501, 20.188], [2.062, 8.251, 16.471], [0.625, 7.753, 13.641], [6.118, 8.49, 16.262], [0.66, 3.883, 16.576], [7.726, 6.982, 19.875], [5.664, 1.454, 18.206], [4.043, 7.69, 16.432], [5.672, 9.419, 18.181], [1.712, 2.515, 15.944], [7.646, 1.674, 16.616], [9.438, 6.551, 18.048], [5.815, 9.818, 14.819], [6.144, 2.719, 16.301], [3.678, 5.619, 14.118], [6.443, 3.492, 13.292], [9.554, 10.215, 15.941], [9.502, 6.777, 14.021], [6.044, 6.67, 17.989], [0.476, 8.894, 15.237], [2.256, -0.026, 11.262], [2.532, 9.47, 18.155]]}, "run_times": ["melt and quench of 2 cells with the learned potential PET-MAD, 64 runs (166 atoms): 2,055 to 4,814 s each on 4 vCPUs (AMD EPYC, Intel Xeon).", "r²SCAN relaxation, 128 runs (166 atoms): 116 to 928 s each on 16 vCPUs (AMD EPYC, Intel Xeon).", "HSE06 single point, 4 runs (166 atoms): 445 to 542 s each on 16 vCPUs (AMD EPYC)."]}